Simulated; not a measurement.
{"formula": "Cr2As", "space_group": "P4/nmm", "property": "relaxed structure and formation energy", "method": {"name": "r²SCAN", "program": "dft", "known_error": "On magnetic metals in our tests, it missed measured formation enthalpies by 0.08 eV per atom and volumes by 2% on average. Its competing phases and elements may have used any of our builds. Put on one zero, their energies agreed within 0.13 meV per atom in nine of ten, but about one magnetic run in fifty ended in another state."}, "notes": ["A learned potential took the relaxation's first steps, and DFT finished it. No distortion of lower symmetry was looked for, except any that an order of spins or orbitals brings, so the crystal may be unstable against one.", "The hull is built from a list of measured and predicted phases of these elements, in the same method. Most of those were relaxed by a learned potential and then loosely by DFT, which in a few left the potential's cell as it was.", "In our tests the cohesive energies of 22 transition metals missed by 0.4 eV per atom on average, and a compound carries its elements' errors in proportion.", "The states at the Fermi level are averaged over about 0.1 eV.", "A label such as Cr1 counts that element's sites, in the structure's order.", "r²SCAN puts the magnetic metals Cr, Fe and Co too low in energy beside many of their compounds, so one that has been made can seem unstable, most of all where that element is among its competing phases. In our tests, the formation energies of CoSb, Co₂P, Zr₂Co, HfCo₂, FeGe, FeSi and Cr₃Si lay about 0.1 to 0.2 eV per atom above measured ones, but those of Pt's alloys with Cr or Fe (CrPt₃, FePt, FePt₃ and Fe₃Pt) lay about as far below.", "A non-collinear magnetic order, of which none was calculated, may be lower.", "r²SCAN can give a metal moments that are too large, or that the real one lacks, and can choose the wrong order.", "r²SCAN's large moments on Cr made several metals' volumes over 5% too large in our tests."], "caution": "Some of these results are doubtful; see the notes after them.", "structure": {"origin_choice": 2, "cell": {"a": 3.795, "c": 6.491}, "sites": [["Cr", "2a", 0.75, 0.25, 0], ["Cr", "2c", 0.25, 0.25, 0.3376], ["As", "2c", 0.25, 0.25, 0.7251]], "relaxed_in": "r²SCAN", "before_relaxation": {"source": "a measured one from the Crystallography Open Database", "space_group": "P4/nmm", "origin_choice": 2, "cell": {"a": 3.592, "c": 6.344}, "sites": [["Cr", "2a", 0.75, 0.25, 0], ["Cr", "2c", 0.25, 0.25, 0.325], ["As", "2c", 0.25, 0.25, 0.725]]}}, "values": {"formation_energy_eV_per_atom": -0.196, "energy_above_hull_meV_per_atom": 74, "cohesive_energy_eV_per_atom": 3.48, "band_gap_eV": 0.0, "states_at_fermi_level_per_eV_per_atom": 0.49, "unenhanced_sommerfeld_coefficient_mJ_per_K2_per_mol_of_atoms": 1.17, "density_g_per_cm3": 6.36, "volume_Å3_per_atom": 15.58, "magnetic_order": "antiferromagnetic", "kind_of_order_is_decided_in_this_method": true, "net_moment_μB_per_formula_unit": 0.0, "dimensions_of_bonding": 3, "is_polar": false, "nearest_neighbours_Å": {"Cr–As": 2.52}, "neighbours": {"Cr1": "4 As at 2.60 Å and 8 Cr (4 at 2.68 and 4 at 2.90 Å) [CrAs₄ tetrahedron, angles 94 to 118°]", "Cr2": "5 As (1 at 2.52 and 4 at 2.71 Å) and 4 Cr at 2.90 Å", "As": "9 Cr (1 at 2.52, 4 at 2.60 and 4 at 2.71 Å)"}, "lowest_mixture_of_other_formulas": [{"formula": "CrAs", "space_group": "P6_3/mmc", "share_of_atoms": 0.667, "formation_energy_eV_per_atom": -0.404, "structure_is_from": "the Materials Project"}, {"formula": "Cr", "share_of_atoms": 0.333}], "energy_above_that_mixture_meV_per_atom": 74}, "measured": ["Measured at an unlisted temperature: a = 3.592 Å and c = 6.344 Å (Zeitschrift für Kristallographie 171, 23, 1985; COD 9008330). The relaxed volume is 14.2% larger. In the measured cell, the relaxed fractional coordinates put every atom within 0.08 Å of its measured place.", "The measured magnetic order is antiferromagnetic, by neutron diffraction, on single crystals and powders (Yamaguchi et al., Journal of the Physical Society of Japan, 1972).", "The measured ordered moment of its Cr atoms is 1.34 μB, the larger of two sites' moments, by neutron diffraction, on single crystals and powders (Yamaguchi et al., Journal of the Physical Society of Japan, 1972).", "The measured Néel temperature is 393 K (quoted by Yamaguchi et al., Journal of the Physical Society of Japan, 1972).", "A real order can be non-collinear, or repeat over a longer distance than any of the few arrangements that are calculated.", "An ordered moment that is measured by neutrons includes the orbital part, and in an antiferromagnet is lowered by zero-point fluctuations of the spins, while a calculated one is the spin within a sphere.", "Measured: density 7.04 g/cm³.", "Measured: density 7.04 g/cm³ (tetragonal, 298 K).", "Measured: volume 13.64 Å³/atom (diffraction)."], "notes_on_the_results": {"notes": ["Its volume ends 14% larger than in the measured structure from which it began, which is beyond the usual error.", "Through its 4 As, Cr1 shares edges with 8 Cr, and corners with 16 Cr (Cr–As–Cr 94 to 133°). Through its 5 As, Cr2 shares edges with 12 Cr, and corners with 16 Cr (Cr–As–Cr 128 to 163°).", "The formation energy is relative to antiferromagnetic bcc Cr and black As (not its usual form).", "Another structure of this formula, one built by analogy with a form of Cr₂P, in space group P-62m, lies 16 meV per atom above the crystal.", "The relaxed crystal is itself among the listed phases, one from the Materials Project, and the Materials Project or the COD lists a sample in its space group.", "In its magnetic order, a distortion strains the crystal by up to 1.8% and shifts atoms by up to 0.03 Å, which is averaged out in the structure that is given."]}, "run_times": {"relaxation_and_ground_state": ["r²SCAN single point (6 atoms, 128 k-points, spin-polarised): 82 s on 4 vCPUs (AMD EPYC).", "r²SCAN relaxation, 8 runs (spin-polarised): from 9 s (6 atoms, 486 k-points, 9 steps) to 22 s (6 atoms, 972 k-points, 5 steps) on 16 vCPUs (AMD EPYC), summing to 1.9 min.", "r²SCAN single point, 19 runs (spin-polarised): from 5 s (6 atoms, 490 k-points, light settings) to 29 s (6 atoms, 972 k-points) on 4 vCPUs (AMD EPYC), summing to 3.9 min.", "r²SCAN single point, 9 runs (12 atoms, spin-polarised): from 7 s (256 k-points, light settings) to 11 s (250 k-points, light settings) on 16 vCPUs (AMD EPYC), summing to 81 s.", "r²SCAN single point with band energies (6 atoms, 972 k-points, bands at 394 k-points, spin-polarised): 21 s on 16 vCPUs (AMD EPYC).", "Together these used 79 vCPU-minutes."]}}